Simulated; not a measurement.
{"formula": "La2Rh2Ga3", "space_group": "C2/m", "property": "plasma frequency and Fermi velocity", "method": {"name": "r²SCAN", "program": "The DFT code and BoltzTraP2 26.3.1", "known_error": "In our tests on 28 metals, its plasma frequencies missed the measured ones by 13% in the median and were mostly too high, most of all in the magnets Fe and FeSn, at 1.7 and 2.6 times the measured."}, "notes": ["BoltzTraP2 interpolated the bands from 1024 irreducible k-points. The sums over the Fermi surface are at 300 K, without spin–orbit coupling. The plasma frequency is Drude's, unscreened. All electrons are taken to have one mean free path λ, which isn't calculated. Correlations that make electrons heavier are left out."], "structure": {"cell": {"a": 10.422, "b": 4.182, "c": 7.344, "beta": 116.17}, "sites": [["La", "4i", 0.3586, 0, 0.234], ["Rh", "4i", 0.374, 0, 0.7901], ["Ga", "2a", 0, 0, 0], ["Ga", "4i", 0.1459, 0, 0.4402]], "relaxed_in": "r²SCAN", "starting_structure": "a calculated one from the Alexandria database"}, "values": {"plasma_frequency_eV": 3.81, "rms_fermi_velocity_1e5_m_per_s": 4.37, "resistivity_times_mean_free_path_1e-16_ohm_m2": 16.3, "lowest_plasma_frequency_eV": 3.17, "highest_plasma_frequency_eV": 4.41, "resistivity_times_mean_free_path_along_best_axis_1e-16_ohm_m2": 12.4, "resistivity_times_mean_free_path_along_worst_axis_1e-16_ohm_m2": 22.5}, "ground_state": {"method": "r²SCAN", "program": "dft", "energy_above_hull_meV_per_atom": 61, "magnetic_order": "none"}, "notes_on_the_results": {"notes": ["The plasma frequency is 4.41 eV along b, 3.75 at 13° from c and 3.17 at 13° from the normal to the bc plane, with a root mean square of 3.81. On their own k-mesh, these sums have 0.60 states per eV and atom at the Fermi level.", "The resistivity times λ is 12.4 × 10⁻¹⁶ Ω m² along b, 16.9 at 6° from c and 22.5 at 6° from the normal to the bc plane, with a harmonic mean of 16.3."]}, "run_times": {"this_property": ["r²SCAN single point with band energies, 5 runs (7 atoms, 360 k-points): from 10 s (bands at 144 k-points) to 21 s (bands at 1,024 k-points) on 16 vCPUs (AMD EPYC), summing to 78 s.", "BoltzTraP2, band interpolation and Boltzmann transport, 3 runs (7 atoms, 5 bands): from 3 s (144 irreducible k-points) to 7 s (1,024 irreducible k-points) on 4 vCPUs (AMD EPYC), summing to 14 s.", "Together these used 22 vCPU-minutes."]}}